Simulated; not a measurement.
{"formula": "BaSrSb4", "space_group": "Pm", "property": "relaxed structure and formation energy", "method": {"name": "r²SCAN+rVV10", "program": "dft"}, "notes": ["A learned potential took the relaxation's first steps, and DFT finished it. No distortion of lower symmetry was looked for, except any that an order of spins or orbitals brings, so the crystal may be unstable against one.", "The values with spin–orbit coupling rest on a further run, with no atom moved. All the others leave it out.", "The hull is built from a list of measured and predicted phases of these elements, in the same method. Most of those were relaxed by a learned potential and then loosely by DFT, which in a few left the potential's cell as it was.", "A label such as Sb1 counts that element's sites, in the structure's order.", "The formation energy is relative to bcc Ba, fcc Sr (ferromagnetic in r²SCAN+rVV10, unlike the real metal; the moments lower that metal by about 8 meV per Sr atom) and rhombohedral Sb.", "Our list of phases has no other structure of this formula, so none was compared."], "caution": "Some of these results are doubtful; see the notes after them.", "values": {"formation_energy_eV_per_atom": -0.859, "energy_above_hull_meV_per_atom": 3, "cohesive_energy_eV_per_atom": 3.42, "band_gap_eV": 0.0, "states_at_fermi_level_per_eV_per_atom": 0.06, "unenhanced_sommerfeld_coefficient_mJ_per_K2_per_mol_of_atoms": 0.14, "density_g_per_cm3": 5.87, "volume_Å3_per_atom": 33.57, "magnetic_order": "none", "formation_energy_with_spin_orbit_eV_per_atom": -0.861, "band_gap_with_spin_orbit_eV": 0.0, "states_at_fermi_level_with_spin_orbit_per_eV_per_atom": 0.07, "dimensions_of_bonding": 3, "is_polar": true, "nearest_neighbours_Å": {"Sb–Sb": 2.9, "Sr–Sb": 3.42, "Ba–Sb": 3.52}, "neighbours": {"Ba": "10 Sb at 3.52 to 4.09 Å", "Sr": "10 Sb at 3.42 to 3.83 Å", "Sb1": "2 Sb at 2.90 Å (97° apart), 2 Ba at 3.54 and 3.59 Å and 2 Sr at 3.54 Å", "Sb2": "2 Sb at 2.92 Å (96° apart), 4 Sr (2 at 3.42 and 2 at 3.43 Å) and 2 Ba at 3.93 and 4.09 Å [3 more Sb at 3.88 to 4.07 Å]", "Sb3": "2 Sb at 2.92 Å (96° apart), 4 Ba at 3.52 Å and 2 Sr at 3.67 and 3.83 Å", "Sb4": "2 Sb at 2.90 Å (97° apart), 2 Sr at 3.42 and 3.49 Å and 2 Ba at 3.67 Å"}, "lowest_mixture_of_other_formulas": [{"formula": "Sr2Sb3", "space_group": "P2_1/c", "share_of_atoms": 0.417, "formation_energy_eV_per_atom": -0.97, "structure_is_from": "the Materials Project"}, {"formula": "BaSb3", "space_group": "C2/m", "share_of_atoms": 0.333, "formation_energy_eV_per_atom": -0.695, "structure_is_from": "the Materials Project"}, {"formula": "BaSb2", "space_group": "P2_1/m", "share_of_atoms": 0.25, "formation_energy_eV_per_atom": -0.903, "structure_is_from": "the Materials Project"}], "energy_above_that_mixture_meV_per_atom": 3}, "structure": {"cell": {"a": 5.012, "b": 4.352, "c": 9.418, "beta": 101.32}, "sites": [["Ba", "1a", 0, 0, 0], ["Sr", "1b", 0.183, 0.5, 0.4295], ["Sb", "1a", 0.4063, 0, 0.726], ["Sb", "1a", 0.6508, 0, 0.3387], ["Sb", "1b", 0.5478, 0.5, 0.1279], ["Sb", "1b", 0.7682, 0.5, 0.6864]], "relaxed_in": "r²SCAN+rVV10", "before_relaxation": {"source": "a calculated one from the Open Quantum Materials Database", "space_group": "Pm", "cell": {"a": 5.062, "b": 4.426, "c": 9.416, "beta": 101.66}, "sites": [["Ba", "1a", 0, 0, 0], ["Sr", "1b", 0.1773, 0.5, 0.4243], ["Sb", "1a", 0.4055, 0, 0.7245], ["Sb", "1a", 0.6465, 0, 0.3395], ["Sb", "1b", 0.5475, 0.5, 0.1242], ["Sb", "1b", 0.7649, 0.5, 0.6816]]}}, "notes_on_the_results": {"notes": ["The states at the Fermi level are averaged over about 0.1 eV. Its bands overlap so little that this average may be what gives it most of them, so they and the Sommerfeld coefficient are only rough.", "The relaxed crystal is itself among the listed phases, one from OQMD.", "No moments survive from a start with parallel spins.", "It has no gap, as the valence and conduction bands overlap, by at least 0.11 eV.", "With spin–orbit coupling it has no gap, as the valence and conduction bands overlap by at least 0.12 eV. Without it there is none, as they overlap by at least 0.11 eV. The two overlaps come from different k-points, so a change in them needn't all be the coupling's.", "Its bands, in r²SCAN+rVV10, touch or overlap only slightly, and that functional can close a real gap."], "on_the_method": {"known_error": "On compounds with a large volume per atom in our tests, it missed measured formation enthalpies by 0.06 eV per atom and volumes by 1.7% on average. Its competing phases and elements may have used any of our builds. Put on one zero, their energies agreed within 0.13 meV per atom in nine of ten, but about one magnetic run in fifty ended in another state."}}, "run_times": {"relaxation_and_ground_state": ["The learned potential PET-MAD, first guess at the structure, which DFT may not use (6 atoms): 15 s on 4 vCPUs (AMD EPYC).", "r²SCAN+rVV10 single point, 3 runs (6 atoms): from 13 s (144 k-points, light settings) to 22 s (144 k-points, spin-polarised, light settings) on 4 vCPUs (AMD EPYC), summing to 53 s.", "r²SCAN+rVV10 single point (6 atoms, 448 k-points): 9 s on 16 vCPUs (AMD EPYC).", "r²SCAN+rVV10 relaxation (6 atoms, 180 k-points, 7 steps): 18 s on 16 vCPUs (AMD EPYC).", "r²SCAN+rVV10 single point with band energies, 2 runs (6 atoms, 224 k-points): 14 s (bands at 317 k-points) and 29 s (bands at 1,056 k-points) on 16 vCPUs (AMD EPYC).", "r²SCAN+rVV10 single point with band energies, 2 runs (6 atoms, 224 k-points): 21 s (bands at 11 k-points) and 22 s (bands at 16 k-points) on 4 vCPUs (AMD EPYC).", "r²SCAN+rVV10 single point with density of states (6 atoms, 105 k-points, 840-point k-mesh for the density of states): 17 s on 16 vCPUs (AMD EPYC).", "r²SCAN+rVV10+SOC single point with density of states (6 atoms, 105 k-points, 840-point k-mesh for the density of states): 2.4 min on 16 vCPUs (AMD EPYC).", "r²SCAN+rVV10+SOC single point with band energies (6 atoms, 105 k-points, bands at 13 k-points): 15 s on 16 vCPUs (AMD EPYC).", "Together these used 73 vCPU-minutes."]}}